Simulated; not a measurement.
{"formula": "CuMnVS4", "space_group": "Imma", "property": "plasma frequency and Fermi velocity", "method": {"name": "r²SCAN", "program": "The DFT code and BoltzTraP2 26.3.1", "known_error": "In our tests on 28 metals, its plasma frequencies missed the measured ones by 13% in the median and were mostly too high, most of all in the magnets Fe and FeSn, at 1.7 and 2.6 times the measured."}, "notes": ["BoltzTraP2 interpolated the bands from 369 irreducible k-points. The sums over the Fermi surface are at 300 K, without spin–orbit coupling. The plasma frequency is Drude's, unscreened. All electrons are taken to have one mean free path λ, which isn't calculated. Correlations that make electrons heavier are left out.", "These are the figures of the magnetic order that is given, and can change much with that order.", "The remaining notes are on the crystal's structure and ground state.", "Without a U, r²SCAN can turn an insulating sulfide or selenide with moments into a metal, as r²SCAN did GaV₄S₈ in our tests, though most such metals had no gap in HSE06 either.", "r²SCAN can give a metal moments that are too large, or that the real one lacks, and can choose the wrong order."], "values": {"plasma_frequency_eV": 1.29, "rms_fermi_velocity_1e5_m_per_s": 1.89, "resistivity_times_mean_free_path_1e-16_ohm_m2": 61.2, "lowest_plasma_frequency_eV": 1.15, "highest_plasma_frequency_eV": 1.46, "resistivity_times_mean_free_path_along_best_axis_1e-16_ohm_m2": 54.0, "resistivity_times_mean_free_path_along_worst_axis_1e-16_ohm_m2": 72.4, "spin_polarisation_of_current_percent": 100}, "structure": {"cell": {"a": 6.812, "b": 7.051, "c": 10}, "sites": [["Cu", "4e", 0, 0.25, 0.6289], ["Mn", "4a", 0, 0, 0], ["V", "4c", 0.25, 0.25, 0.25], ["S", "8h", 0, 0.011, 0.241], ["S", "8i", 0.2371, 0.25, 0.0073]], "relaxed_in": "r²SCAN", "starting_structure": "a calculated one from the Alexandria database"}, "ground_state": {"method": "r²SCAN", "program": "dft", "energy_above_hull_meV_per_atom": 0, "magnetic_order": "ferromagnetic"}, "notes_on_the_results": {"notes": ["The plasma frequency is 1.46 eV along a, 1.26 along c and 1.15 along b, with a root mean square of 1.29.", "The resistivity times λ is 54.0 × 10⁻¹⁶ Ω m² along a, 60.1 along c and 72.4 along b, with a harmonic mean of 61.2.", "The mean plasma frequency is 1.29 eV for the majority spin and 0.03 eV for the minority spin, which add in squares. In these sums the two spins have 0.31 and 0.00 states per eV and atom. With one relaxation time, the current's spin polarisation is 100%, in favour of the majority spin."]}, "run_times": {"this_property": ["r²SCAN single point with band energies, 5 runs (14 atoms, 384 k-points, spin-polarised): from 26 s (bands at 58 k-points) to 67 s (bands at 320 k-points) on 16 vCPUs (AMD EPYC), summing to 4.6 min.", "BoltzTraP2, band interpolation and Boltzmann transport, 3 runs (14 atoms): from 4 s (14 bands, 171 irreducible k-points) to 6 s (14 bands, 369 irreducible k-points) on 4 vCPUs (AMD EPYC), summing to 15 s.", "Together these used 74 vCPU-minutes."]}}